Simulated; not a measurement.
{"formula": "ThMn2Ge2", "space_group": "I4/mmm", "property": "Raman spectrum", "method": {"name": "harmonic modes at Γ, from force constants by displacements in r²SCAN", "program": "The DFT code, with our own scripts for the modes and their symmetries", "known_error": "In our tests on 8 metals, half of 23 measured Raman lines were met within 2.1%, but three were 13 to 15% off."}, "notes": ["Only a few kinds of bond are examined in naming a mode's motion, so it may also stretch others.", "The lines' areas aren't calculated.", "Scattering by magnons is left out.", "The k-points can move a metal's low modes far: in our tests a denser mesh raised one by half in one metal, and made a large imaginary one real in another.", "The vibrations are calculated without spin–orbit coupling, which can shift them with such heavy atoms.", "The remaining notes are on the crystal's structure and ground state.", "r²SCAN can give a metal moments that are too large, or that the real one lacks, and can choose the wrong order.", "r²SCAN's large moments on Mn made several metals' volumes over 5% too large in our tests."], "caution": "Some of these results are doubtful; see the notes after them.", "values": {"lines_allowed_by_symmetry": 4, "strongest_line_cm-1": null, "strongest_line_percent_of_area": null, "strongest_line_efficiency_1e-9_per_cm_per_sr": null, "total_efficiency_1e-9_per_cm_per_sr": null, "lines": [{"frequency_cm-1": 116, "symmetry": "Eg", "kinetic_energy_and_motion": "Ge 59%, Mn 41%"}, {"frequency_cm-1": 192, "symmetry": "B1g", "kinetic_energy_and_motion": "Mn 100%"}, {"frequency_cm-1": 211, "symmetry": "A1g", "kinetic_energy_and_motion": "Ge 100%; stretches Ge–Ge"}, {"frequency_cm-1": 247, "symmetry": "Eg", "kinetic_energy_and_motion": "Mn 59%, Ge 41%; stretches Mn–Ge"}], "optical_modes_by_where_symmetry_allows_them": {"Raman": "A1g + B1g + 2Eg", "infrared": "2A2u + 2Eu"}}, "structure": {"cell": {"a": 4.115, "c": 11.139}, "sites": [["Th", "2a", 0, 0, 0], ["Mn", "4d", 0, 0.5, 0.25], ["Ge", "4e", 0, 0, 0.3827]], "relaxed_in": "r²SCAN", "starting_structure": "a calculated one from the Materials Project"}, "ground_state": {"method": "r²SCAN", "program": "dft", "energy_above_hull_meV_per_atom": 0, "magnetic_order": "antiferromagnetic"}, "notes_on_the_results": {"notes": ["In r²SCAN the crystal has no gap, so any laser would be in resonance.", "A separate calculation of its harmonic spectrum, by frozen waves, found no imaginary mode at its own wavevectors."]}, "run_times": {"this_property": ["r²SCAN finite-difference Γ-point phonons with their ground state (10 atoms, 432 k-points, spin-polarised): 3.2 min on 16 vCPUs (AMD EPYC)."]}}